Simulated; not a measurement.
{"formula": "Y4O4Te3", "space_group": "Amm2", "property": "band gap", "method": {"name": "HSE06, without phonons or spin–orbit coupling, but for the values that name the coupling", "program": "dft", "known_error": "In our tests on 150 semiconductors to which it gave 1 to 4 eV, HSE06 missed the measured gap by 0.3 eV on average, and was up to about 1 eV too narrow in ionic ones."}, "notes": ["The change that spin–orbit coupling makes to the gap is from HSE06 made self-consistent with it.", "Coordinates of k are in the reciprocal axes of the conventional cell."], "structure": {"cell": {"a": 8.764, "b": 3.943, "c": 12.937}, "sites": [["Y", "2a", 0, 0, 0], ["Y", "2b", 0.5, 0, 0.0174], ["Y", "4c", 0.2391, 0, 0.6583], ["O", "2a", 0, 0, 0.5751], ["O", "2b", 0.5, 0, 0.6037], ["O", "4c", 0.245, 0, 0.0743], ["Te", "2a", 0, 0, 0.2959], ["Te", "4c", 0.3409, 0, 0.3462]], "relaxed_in": "r²SCAN", "starting_structure": "a calculated one from the Alexandria database"}, "values": {"band_gap_eV": 1.06, "gap_type": "direct", "valence_top_at": "zone-boundary point k = (0.5, 0, 0)", "conduction_bottom_at": "zone-boundary point k = (0.5, 0, 0)", "least_direct_gap_eV": 1.06, "band_gap_with_spin_orbit_eV": 1.06, "gap_type_with_spin_orbit": "indirect, but nearly direct", "least_direct_gap_with_spin_orbit_eV": 1.07}, "ground_state": {"method": "r²SCAN", "program": "dft", "energy_above_hull_meV_per_atom": 105, "band_gap_eV": 0.75, "band_gap_with_spin_orbit_eV": 0.75, "magnetic_order": "none"}, "notes_on_the_results": {"notes": ["The conduction bands are as low at the zone-boundary point k = (0.5, 0, 1), to within 0.01 eV."]}, "run_times": {"this_property": ["HSE06 single point with band energies, 2 runs (11 atoms): 14 s (24 k-points, bands at 2 k-points) and 25 s (81 k-points, bands at 5 k-points) on 16 vCPUs (AMD EPYC).", "HSE06+SOC single point with band energies (11 atoms, 24 k-points, bands at 2 k-points): 85 s on 16 vCPUs (AMD EPYC).", "Together these used 33 vCPU-minutes."]}}